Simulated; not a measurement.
{"formula": "YCo4B4", "space_group": "P4_2/nmc", "property": "Raman spectrum", "method": {"name": "harmonic modes at Γ, from force constants by displacements in r²SCAN", "program": "The DFT code, with our own scripts for the modes and their symmetries", "known_error": "In our tests on 8 metals, half of 23 measured Raman lines were met within 2.1%, but three were 13 to 15% off."}, "notes": ["Only a few kinds of bond are examined in naming a mode's motion, so it may also stretch others.", "The lines' areas aren't calculated.", "The magnetic order has less symmetry than the atoms, and the modes are averaged over its domains, so any splitting that it causes is left out.", "Scattering by magnons is left out.", "The k-points can move a metal's low modes far: in our tests a denser mesh raised one by half in one metal, and made a large imaginary one real in another.", "The remaining notes are on the crystal's structure and ground state.", "A real form can lie above another if it is made at high pressure or temperature. DFT can also misrank two forms, as r²SCAN puts rutile above anatase, and hcp Co above bcc.", "r²SCAN puts the magnetic metals Cr, Fe and Co too low in energy beside many of their compounds, so one that has been made can seem unstable, most of all where that element is among its competing phases.", "r²SCAN can give a metal moments that are too large, or that the real one lacks, and can choose the wrong order."], "caution": "Some of these results are doubtful; see the notes after them.", "values": {"lines_allowed_by_symmetry": 18, "strongest_line_cm-1": null, "strongest_line_percent_of_area": null, "strongest_line_efficiency_1e-9_per_cm_per_sr": null, "total_efficiency_1e-9_per_cm_per_sr": null, "lines": [{"frequency_cm-1": 105, "symmetry": "Eg", "kinetic_energy_and_motion": "Co 66%, Y 21%"}, {"frequency_cm-1": 172, "symmetry": "Eg", "kinetic_energy_and_motion": "Y 59%, Co 34%"}, {"frequency_cm-1": 179, "symmetry": "B1g", "kinetic_energy_and_motion": "Y 80%, Co 20%"}, {"frequency_cm-1": 205, "symmetry": "Eg", "kinetic_energy_and_motion": "Co 80%, Y 18%"}, {"frequency_cm-1": 211, "symmetry": "B2g", "kinetic_energy_and_motion": "Co 96%"}, {"frequency_cm-1": 230, "symmetry": "A1g", "kinetic_energy_and_motion": "Co 91%"}, {"frequency_cm-1": 245, "symmetry": "B1g", "kinetic_energy_and_motion": "Co 82%, Y 18%"}, {"frequency_cm-1": 255, "symmetry": "Eg", "kinetic_energy_and_motion": "Co 94%"}, {"frequency_cm-1": 336, "symmetry": "B1g", "kinetic_energy_and_motion": "Co 94%"}, {"frequency_cm-1": 350, "symmetry": "A1g", "kinetic_energy_and_motion": "Co 96%"}, {"frequency_cm-1": 390, "symmetry": "Eg", "kinetic_energy_and_motion": "B 82%, Co 18%; stretches Co–B"}, {"frequency_cm-1": 496, "symmetry": "A1g", "kinetic_energy_and_motion": "B 89%; shifts B₂ groups"}, {"frequency_cm-1": 505, "symmetry": "B2g", "kinetic_energy_and_motion": "B 96%; turns B₂ groups"}, {"frequency_cm-1": 506, "symmetry": "Eg", "kinetic_energy_and_motion": "B 95%; shifts B₂ groups"}, {"frequency_cm-1": 510, "symmetry": "B1g", "kinetic_energy_and_motion": "B 97%; shifts B₂ groups"}, {"frequency_cm-1": 555, "symmetry": "Eg", "kinetic_energy_and_motion": "B 96%; stretches Co–B"}, {"frequency_cm-1": 798, "symmetry": "B1g", "kinetic_energy_and_motion": "B 98%; stretches B–B"}, {"frequency_cm-1": 812, "symmetry": "A1g", "kinetic_energy_and_motion": "B 98%; stretches B–B"}], "optical_modes_by_where_symmetry_allows_them": {"Raman": "4A1g + 5B1g + 2B2g + 7Eg", "infrared": "4A2u + 6Eu", "neither Raman nor infrared": "2A1u + 2A2g + 2B1u + 4B2u"}}, "structure": {"origin_choice": 2, "cell": {"a": 4.995, "c": 6.929}, "sites": [["Y", "2a", 0.75, 0.25, 0.75], ["Co", "8g", 0.25, 0.5044, 0.6157], ["B", "8g", 0.25, 0.0743, 0.9098]], "relaxed_in": "r²SCAN", "starting_structure": "a calculated one from the Materials Project"}, "ground_state": {"method": "r²SCAN", "program": "dft", "energy_above_hull_meV_per_atom": 17, "magnetic_order": "antiferromagnetic", "kind_of_order_is_decided_in_this_method": false}, "notes_on_the_results": {"notes": ["In r²SCAN the crystal has no gap, so any laser would be in resonance.", "A separate calculation of its harmonic spectrum, by frozen waves, found no imaginary mode at its own wavevectors.", "The remaining notes are on the crystal's structure and ground state.", "The crystal lies 17 meV per atom above another structure of this formula, one built by analogy with a form of SmCo₄B₄, in space group P4_2/n.", "The magnetic order is undecided, since the lowest states are too close to rank with confidence.", "In its magnetic order, a distortion strains the crystal by up to 0.5% and shifts atoms by up to 0.04 Å, which is averaged out in the structure that is given."]}, "run_times": {"this_property": ["r²SCAN finite-difference Γ-point phonons with their ground state (36 atoms, 250 k-points, spin-polarised): 4.8 h on 16 vCPUs (AMD EPYC)."]}}